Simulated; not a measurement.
{"formula": "C12H20Ca2CuN6O22", "space_group": "P-1", "property": "Bader charges", "method": {"name": "r²SCAN+U+rVV10 (U = 3 eV on Cu), with Bader's analysis of the density", "program": "our DFT code", "known_error": "In our tests on over 100 crystals, our DFT code's and VASP's mean charges of an element differed by 0.01 e in the median, and by about 0.3 e at most, in perchlorates, where our DFT code's match a calculation with all the electrons."}, "notes": ["Sites are numbered by element in the order of the structure's list, and are given only where an element's atoms differ by 0.05 e or more.", "A Bader charge is not an oxidation state: in a salt it's usually smaller, and in an alloy it also counts how the atoms share the space.", "Our own script averages the atoms' charges, and gives any maximum of the density on a bond between two like atoms of a non-metal or metalloid to those atoms.", "The remaining notes are on the crystal's structure and ground state.", "In our tests on ten oxides and oxychlorides of divalent Cu, the gap in r²SCAN with a U missed measured ones by 0.4 eV on average, and was from 1.0 too narrow to 0.4 too wide.", "r²SCAN+U+rVV10 can choose the wrong magnetic order, or give one to a crystal that really has none."], "caution": "The crystal's structure or ground state is in some doubt; see the notes after the results.", "structure": {"cell": {"a": 7.349, "b": 8.452, "c": 9.924, "alpha": 94.57, "beta": 104.44, "gamma": 97.09}, "sites": [["Ca", "2i", 0.2995, 0.3242, 0.4996], ["Cu", "1a", 0, 0, 0], ["C", "2i", 0.1085, 0.8533, 0.2403], ["C", "2i", 0.1651, 0.7552, 0.1297], ["C", "2i", 0.2073, 0.7428, 0.9076], ["C", "2i", 0.2331, 0.6104, 0.1482], ["C", "2i", 0.2496, 0.5271, 0.279], ["C", "2i", 0.2779, 0.5979, 0.9279], ["O", "2i", -0.0001, 0.1646, 0.425], ["O", "2i", 0.0232, 0.9714, 0.1983], ["O", "2i", 0.1122, 0.4271, 0.2841], ["O", "2i", 0.1492, 0.818, 0.361], ["O", "2i", 0.2103, 0.5529, 0.6006], ["O", "2i", 0.2991, 0.1964, 0.0677], ["O", "2i", 0.2946, 0.2615, 0.7457], ["O", "2i", 0.3954, 0.0872, 0.622], ["O", "2i", 0.4068, 0.5511, 0.3691], ["O", "2i", 0.4257, 0.0671, 0.8436], ["O", "2i", 0.465, 0.2002, 0.3486], ["N", "2i", 0.1473, 0.8167, 0.0072], ["N", "2i", 0.285, 0.5303, 0.0449], ["N", "2i", 0.3715, 0.1384, 0.7392], ["H", "2i", -0.0104, 0.0762, 0.3527], ["H", "2i", 0.0696, 0.8666, 0.5065], ["H", "2i", 0.0955, 0.5793, 0.6223], ["H", "2i", 0.1952, 0.7957, 0.8107], ["H", "2i", 0.2945, 0.6529, 0.6052], ["H", "2i", 0.2938, 0.3096, 0.0527], ["H", "2i", 0.3223, 0.534, 0.8455], ["H", "2i", 0.3542, 0.1536, -0.0051], ["H", "2i", 0.4125, 0.1927, 0.2463], ["H", "2i", 0.5085, 0.0967, 0.3655]], "relaxed_in": "r²SCAN+U+rVV10 (U = 3 eV on Cu)", "starting_structure": "a measured one from the Crystallography Open Database"}, "values": {"mean_charges_e": {"Ca": 1.67, "Cu": 1.23, "C": 0.98, "O": -1.08, "N": -0.57, "H": 0.54}, "charges_of_unlike_sites_e": {"C1": 1.78, "C2": 0.54, "C3": 0.6, "C4": 0.56, "C5": 1.82, "C6": 0.6, "O1": -1.29, "O2": -1.22, "O3": -1.27, "O4": -1.23, "O5": -1.25, "O6": -1.25, "O7": -0.57, "O8": -0.61, "O9": -1.3, "O10": -0.56, "O11": -1.28, "N1": -1.31, "N2": -1.28, "N3": 0.87, "H1": 0.63, "H2": 0.65, "H3": 0.63, "H4": 0.14, "H5": 0.63, "H6": 0.62, "H7": 0.16, "H8": 0.63, "H9": 0.64, "H10": 0.64}, "mean_basin_volumes_Å3": {"Ca": 11.6, "Cu": 9.9, "C": 7.2, "O": 16.1, "N": 11.1, "H": 2.4}}, "ground_state": {"method": "r²SCAN+U+rVV10", "program": "our DFT code", "energy_above_hull_meV_per_atom": 253, "magnetic_order": "ferromagnetic", "kind_of_order_is_decided_in_this_method": false}, "notes_on_the_results": {"notes": ["The remaining notes are on the crystal's structure and ground state.", "Its volume ends 7% smaller than in the measured structure from which it began. The calculation leaves out thermal and zero-point expansion.", "The lowest calculated mixture of competing phases rests on the fitted energy of Cu, with which that metal's compounds are usually off by 0.1 eV for each of its atoms, and seldom by over 0.3. Alloys and other metal-rich compounds of Cu are left out in r²SCAN+U+rVV10, and one of them might lower the mixture.", "The magnetic order is undecided, since the lowest states are too close to rank with confidence. The spins lie 7.3 Å or more apart and hardly couple, so they would be paramagnetic at all but the lowest temperatures."]}, "run_times": {"this_property": ["Our DFT code, r²SCAN+U+rVV10 single point with Bader charges (63 atoms, 90 k-points, spin-polarised): 3.6 min on 16 vCPUs (AMD EPYC)."]}}